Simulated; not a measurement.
{"formula": "K2LiFeH6", "space_group": "P-3m1", "property": "magnetic ground state among collinear orders", "method": {"name": "r²SCAN", "program": "dft", "known_error": "On insulators without a U in our tests, it told rightly whether a magnet has a net moment or is an antiferromagnet in 124 of 135, missed measured ordered moments by 0.4 μB on average, and gave an order to 9 of 22 that really have none. Its competing phases and elements may have used any of our builds. Put on one zero, their energies agreed within 0.13 meV per atom in nine of ten, but about one magnetic run in fifty ended in another state."}, "notes": ["The moments are spins alone, and a site's is that within a sphere whose radius is about 0.4 of its atom's shortest bond."], "caution": "Some of these results are doubtful; see the notes after them.", "structure": {"cell": {"a": 5.619, "c": 4.785}, "sites": [["K", "2d", "1/3", "2/3", 0.276], ["Li", "1a", 0, 0, 0], ["Fe", "1b", 0, 0, 0.5], ["H", "6i", 0.1326, 0.8674, 0.7009]], "relaxed_in": "r²SCAN", "starting_structure": "a calculated one, made by putting other elements into a structure from the Materials Project or the Crystallography Open Database and relaxing it with the learned potential PET-OMat"}, "values": {"magnetic_order": "antiferromagnetic", "kind_of_order_is_decided_in_this_method": true, "net_moment_μB_per_formula_unit": 0.0, "site_moments_μB": {"Fe": [0.87, -0.87]}, "list_of_orders_from_another_structure_or_filling": [{"order": "the ground state's order (spins opposed in all of the Fe–Fe pairs at 4.77 Å and 2/3 at 5.63 Å)", "energy_meV_per_magnetic_atom": -295}, {"order": "spins opposed in none of the Fe–Fe pairs at 4.77 Å and 2/3 at 5.63 Å", "energy_meV_per_magnetic_atom": -292}, {"order": "parallel spins", "energy_meV_per_magnetic_atom": 0}, {"order": "spins opposed in all of the Fe–Fe pairs at 4.77 Å and none at 5.63 Å", "energy_meV_per_magnetic_atom": 13.7}]}, "ground_state": {"method": "r²SCAN", "program": "dft", "energy_above_hull_meV_per_atom": 0}, "notes_on_the_results": {"notes": ["By their coarse meshes of k-points, the list's energies can be several meV off.", "Spins are opposed in all of the Fe–Fe pairs at 4.79 Å and in 2/3 at 5.62 Å. The spins form alternating (011) layers, 3.4 Å apart.", "This is the lowest state found from nine collinear starts. The list's distances and energies, per Fe, are from rougher runs with fewer k-points, on the structure to which parallel spins first relaxed. With the two compared states relaxed and with the full k-points, this state lies 2.6 meV per Fe below parallel spins. The list leaves out the state without moments, which lies at +526. In the list, the states at 0 and +13.7 are metals.", "Parallel spins gain 307 meV per Fe by a distortion that changes the crystal's symmetry, to which an opposed order led, and the comparison allows for that.", "In its magnetic order, a distortion strains the crystal by up to 0.5% and shifts atoms by up to 0.03 Å, which is averaged out in the structure that is given.", "The list is from before parallel spins gained 307 meV per Fe, so its differences hold much of that gain, and aren't couplings of the spins.", "Without a U, the gap in r²SCAN of a compound with moments on an open d shell can be several times too narrow."]}}